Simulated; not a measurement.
{"material": "amorphous Ta₅₁Nb₄₉ oxide", "family": "amorphous high-κ oxides", "design": {"base": "Ta", "second": "Nb", "second_percent": 49, "third": null, "third_percent": 0, "fourth": null, "fourth_percent": 0, "nitrogen": 0}, "nominal_atomic_percent": {"Nb": 14.0, "O": 71.43, "Ta": 14.57}, "method": "One cell of this glass, which learned potentials quenched from the melt and DFT then relaxed. One cell's values scatter about the glass's. Springs kept the hot anions from pairing. So fast a quench leaves more disorder than a real glass has, and the composition may really crystallise or unmix. VASP then calculated the cells in r²SCAN+rVV10 at one k-point, without spin. A cell counts as relaxed if no force is over 0.15 eV/Å. A learned potential proposes how the ions follow a strain or a field, and directions in which it slides are pinned. That can leave one cell's modulus a fifth too high. The moduli are Voigt's averages, an upper bound. Neighbours are counted within 1.32 times the cation's usual distance to its three nearest anions, and their means are over the cations. The mean bond length averages each kind of bond's median. The formation energy is from the elements' crystals and molecules, whose runs had their own cutoff and k-meshes, with no correction. The electrons' responses are plain r²SCAN's. The spectrum is of independent electrons on a finer mesh, with the empty bands raised by HSE06's shift. Tauc's line is fitted where α is 30,000 to 200,000 per cm, and no gap is given where it ends well below the cells' lowest transitions. The index is at 633 nm, from ε∞ in a finite field, with that spectrum's dispersion.", "check_against_measurements": {"summary": "Against measurements on dense films and bulk glasses of oxides and oxynitrides, this method's mean error, and its root-mean-square error in a change, were: density 1% low and 5% (45 cases); Young's modulus 18% low and 21% (29 cases); index 1% high and 3% (34 cases); dielectric constant κ 3% low and 37% (76 cases); Tauc gap 13% low and 23% (31 cases, and 1 with no value). Over amorphous materials of all sorts, they were 1% high and 2% for 50 bond lengths, and 1% high and 13% for 53 coordination numbers. No formation energy or thermal conductivity was compared.", "properties": {"density": {"bar": "met", "least_change_taken_as_resolved": "12%"}, "Young's modulus": {"bar": "missed, with an error in a change of 21% (23% among films), against a bar of 11% and 64% for predicting no change", "least_change_taken_as_resolved": "26%"}, "refractive index": {"bar": "missed, with an error in a change of 4.1% among films, against a bar of 3.5% and 19% for predicting no change", "least_change_taken_as_resolved": "7%"}, "dielectric constant κ": {"bar": "missed, with an error in a change of 37% (45% among films), against a bar of 15% and 90% for predicting no change", "least_change_taken_as_resolved": "57%"}, "Tauc gap": {"bar": "missed, with an error in a change of 23%, against a bar of 9% and 39% for predicting no change", "least_change_taken_as_resolved": "26%"}, "mean bond length": {"bar": "missed, with an error in a change of 2.7% among films, against a bar of 2% and 22% for predicting no change", "least_change_taken_as_resolved": "4%"}, "mean coordination number": {"bar": "missed, with an error in a change of 13% (15% among films), against a bar of 10% and 69% for predicting no change", "least_change_taken_as_resolved": "17%"}}}, "atoms_in_the_cell": {"Nb": 13, "O": 70, "Ta": 15}, "density_g_per_cm3": 5.32, "youngs_modulus_gpa": 64.575, "mean_coordination": 5.5, "mean_bond_length_angstrom": 1.955, "formation_energy_ev_per_atom": -2.899, "bulk_modulus_gpa": 44.987, "shear_modulus_gpa": 25.609, "failures": [], "structure_from_the_learned_potential": {"cubic_cell_side_angstrom": 11.639, "positions_angstrom": {"Nb": [[2.245, 11.554, 3.223], [3.806, 8.36, 4.211], [5.841, 3.751, 3.918], [7.444, 9.298, 4.351], [10.823, 6.557, 0.838], [2.212, 2.267, 0.27], [6.764, 3.657, 9.164], [10.0, 4.222, 9.74], [9.132, 1.234, 9.941], [5.126, 6.375, 10.929], [5.505, 0.949, 11.064], [10.803, 1.316, 4.648], [3.55, 7.288, 7.412]], "O": [[7.593, 4.198, 5.614], [2.35, 3.56, 1.586], [10.35, 3.82, 6.505], [6.136, 4.982, 7.86], [7.291, 8.527, 2.427], [3.113, 5.658, 6.507], [0.366, 6.372, 6.094], [10.15, 8.442, 6.795], [9.948, 11.324, 10.66], [5.606, 9.036, 4.678], [7.279, 10.96, 3.498], [5.287, 7.195, 6.59], [10.815, 3.259, 3.912], [5.218, 4.992, 5.238], [9.065, 6.392, 1.824], [2.342, 6.574, 8.811], [1.389, 4.633, 3.798], [4.349, 11.627, 3.378], [3.623, 1.248, 11.09], [6.96, 2.499, 7.633], [0.053, 4.92, 9.167], [9.373, 8.688, 4.083], [7.468, 9.134, 11.392], [7.262, 6.879, 4.427], [2.427, 0.35, 5.065], [1.429, 3.778, 6.046], [3.413, 6.56, 3.987], [6.344, 1.931, 3.921], [6.971, 4.654, 2.731], [2.671, 9.643, 3.585], [11.264, 4.769, 1.623], [2.65, 0.867, 1.714], [0.717, 10.65, 2.359], [5.833, 1.675, 1.202], [5.811, 10.862, 1.099], [11.307, 7.859, 2.027], [5.113, 10.972, 10.062], [0.832, 6.32, 11.437], [6.34, 5.08, 10.493], [10.595, 2.518, 10.272], [8.702, 4.331, 8.296], [0.789, 1.524, 3.445], [7.949, 9.827, 6.095], [6.161, 6.767, 1.016], [3.511, 5.62, 11.111], [10.225, 5.961, 4.435], [4.603, 8.542, 2.331], [2.946, 8.31, 5.989], [9.019, 1.724, 5.324], [9.71, 9.958, 1.388], [4.981, 7.133, 9.19], [7.989, 6.972, 7.234], [3.646, 9.149, 8.316], [2.686, 1.55, 7.807], [9.222, 1.415, 8.127], [8.211, 3.06, 10.31], [9.185, 9.317, 9.196], [10.401, 11.269, 3.987], [0.412, 2.15, 0.871], [4.843, 8.474, 11.209], [9.739, 5.378, 11.077], [2.037, 3.538, 10.462], [0.175, 1.29, 6.14], [10.228, 7.973, 11.265], [5.534, 2.497, 9.946], [0.267, 8.775, 4.368], [4.24, 4.018, 3.178], [6.638, 9.21, 8.327], [3.655, 2.92, 5.364], [7.401, 0.643, 10.532]], "Ta": [[10.868, 9.674, 2.873], [1.676, 5.383, 10.086], [5.924, 0.489, 2.729], [3.089, 4.704, 4.891], [9.257, 9.555, 11.162], [8.579, 2.927, 6.703], [11.456, 4.702, 5.312], [5.902, 8.986, 1.128], [5.116, 9.247, 9.374], [2.173, 1.893, 6.196], [0.551, 3.375, 2.406], [10.788, 7.628, 5.244], [8.412, 8.768, 7.613], [7.424, 6.5, 2.528], [6.651, 5.901, 6.335]]}}, "structure_relaxed_by_dft": {"cubic_cell_side_angstrom": 11.631, "positions_angstrom": {"Nb": [[2.253, 11.546, 3.226], [3.792, 8.355, 4.177], [5.848, 3.748, 3.951], [7.425, 9.257, 4.356], [10.815, 6.549, 0.83], [2.209, 2.263, 0.272], [6.755, 3.647, 9.153], [9.994, 4.215, 9.699], [9.162, 1.239, 9.939], [5.128, 6.358, 10.924], [5.535, 0.919, 11.098], [10.806, 1.32, 4.654], [3.538, 7.294, 7.383]], "O": [[7.55, 4.198, 5.614], [2.344, 3.558, 1.586], [10.326, 3.82, 6.511], [6.078, 4.959, 7.851], [7.287, 8.521, 2.424], [3.092, 5.668, 6.481], [0.381, 6.367, 6.079], [10.148, 8.437, 6.803], [9.978, 11.325, 10.666], [5.585, 9.017, 4.675], [7.273, 10.923, 3.49], [5.273, 7.194, 6.59], [10.797, 3.265, 3.909], [5.194, 5.024, 5.229], [9.053, 6.396, 1.796], [2.359, 6.562, 8.804], [1.367, 4.647, 3.78], [4.35, 11.613, 3.386], [3.668, 1.271, 11.128], [6.926, 2.494, 7.608], [0.067, 4.882, 9.135], [9.377, 8.677, 4.081], [7.454, 9.134, 11.394], [7.257, 6.914, 4.437], [2.436, 0.344, 5.066], [1.421, 3.77, 6.018], [3.374, 6.548, 3.964], [6.335, 1.924, 3.966], [6.978, 4.65, 2.758], [2.654, 9.632, 3.553], [11.246, 4.779, 1.628], [2.639, 0.867, 1.712], [0.707, 10.661, 2.363], [5.878, 1.685, 1.23], [5.78, 10.873, 1.101], [11.311, 7.86, 2.014], [5.125, 10.944, 10.093], [0.82, 6.305, 11.405], [6.359, 5.084, 10.471], [10.609, 2.519, 10.282], [8.653, 4.342, 8.276], [0.795, 1.544, 3.456], [7.937, 9.818, 6.088], [6.163, 6.759, 1.019], [3.515, 5.585, 11.088], [10.199, 5.965, 4.446], [4.607, 8.529, 2.33], [2.93, 8.309, 5.956], [9.018, 1.734, 5.308], [9.693, 9.954, 1.401], [4.98, 7.127, 9.188], [7.967, 6.962, 7.253], [3.642, 9.151, 8.291], [2.699, 1.577, 7.813], [9.23, 1.464, 8.109], [8.234, 3.056, 10.291], [9.165, 9.34, 9.192], [10.403, 11.26, 4.004], [0.405, 2.155, 0.883], [4.83, 8.448, 11.212], [9.75, 5.395, 11.02], [2.03, 3.51, 10.452], [0.185, 1.287, 6.148], [10.219, 7.988, 11.262], [5.571, 2.465, 9.955], [0.287, 8.78, 4.368], [4.25, 4.013, 3.184], [6.631, 9.201, 8.326], [3.66, 2.924, 5.355], [7.439, 0.642, 10.551]], "Ta": [[10.861, 9.669, 2.882], [1.683, 5.364, 10.066], [5.936, 0.493, 2.755], [3.076, 4.716, 4.858], [9.254, 9.569, 11.162], [8.567, 2.9, 6.714], [11.432, 4.695, 5.299], [5.906, 8.991, 1.115], [5.103, 9.223, 9.369], [2.184, 1.898, 6.193], [0.545, 3.373, 2.404], [10.794, 7.632, 5.249], [8.404, 8.765, 7.612], [7.416, 6.496, 2.525], [6.643, 5.883, 6.343]]}}, "run_times": ["melt and quench on the learned potential PET-MAD-S 1.6, 6 runs (98 atoms): 4,068 to 7,505 s each on 4 vCPUs (AMD EPYC, Intel Xeon).", "r²SCAN+rVV10 relaxation in VASP, 6 runs (98 atoms): 383 to 1,455 s each on 16 vCPUs (AMD EPYC, Intel Xeon).", "r²SCAN response to a field in VASP, 4 runs (98 atoms): 2,227 to 3,249 s each on 16 vCPUs (AMD EPYC, Intel Xeon).", "r²SCAN+rVV10 force constants in VASP, 4 runs (98 atoms): 567 to 1,220 s each on 16 vCPUs (AMD EPYC, Intel Xeon).", "r²SCAN+rVV10 elastic constants in VASP, 6 runs (98 atoms): 1,061 to 1,434 s each on 16 vCPUs (AMD EPYC, Intel Xeon).", "HSE06 levels in VASP, 4 runs (98 atoms): 211 to 529 s each on 16 vCPUs (AMD EPYC).", "r²SCAN optical spectrum in VASP, 4 runs (98 atoms): 539 to 862 s each on 16 vCPUs (AMD EPYC, Intel Xeon).", "r²SCAN response to a field in VASP (again, by damped steps, as the Born charges had missed their sum rule) (98 atoms): 4,603 s on 16 vCPUs (Intel Xeon)."]}